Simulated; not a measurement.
{"formula": "CaVGe3", "space_group": "P6_3/mmc", "property": "relaxed structure and formation energy", "method": {"name": "r²SCAN", "program": "dft", "known_error": "On magnetic metals in our tests, it missed measured formation enthalpies by 0.08 eV per atom and volumes by 2% on average. Its competing phases and elements may have used any of our builds. Put on one zero, their energies agreed within 0.13 meV per atom in nine of ten, but about one magnetic run in fifty ended in another state."}, "notes": ["A learned potential took the relaxation's first steps, and DFT finished it. No distortion of lower symmetry was looked for, except any that an order of spins or orbitals brings, so the crystal may be unstable against one.", "The hull is built from a list of measured and predicted phases of these elements, in the same method. Most of those were relaxed by a learned potential and then loosely by DFT, which in a few left the potential's cell as it was.", "In our tests the cohesive energies of 22 transition metals missed by 0.4 eV per atom on average, and a compound carries its elements' errors in proportion.", "The states at the Fermi level are averaged over about 0.1 eV.", "The formation energy is relative to fcc Ca, bcc V and diamond Ge.", "Our list of phases has no other structure of this formula, so none was compared."], "caution": "Some of these results are doubtful; see the notes after them.", "structure": {"cell": {"a": 6.152, "c": 5.693}, "sites": [["Ca", "2c", "1/3", "2/3", 0.25], ["V", "2a", 0, 0, 0], ["Ge", "6h", 0.8047, 0.6094, 0.25]], "relaxed_in": "r²SCAN", "before_relaxation": {"source": "a calculated one from the Alexandria database", "space_group": "P6_3/mmc", "cell": {"a": 6.215, "c": 5.677}, "sites": [["Ca", "2c", "1/3", "2/3", 0.25], ["V", "2a", 0, 0, 0], ["Ge", "6h", 0.8052, 0.6104, 0.25]]}}, "values": {"formation_energy_eV_per_atom": -0.403, "energy_above_hull_meV_per_atom": 69, "cohesive_energy_eV_per_atom": 4.08, "band_gap_eV": 0.0, "states_at_fermi_level_per_eV_per_atom": 0.38, "unenhanced_sommerfeld_coefficient_mJ_per_K2_per_mol_of_atoms": 0.89, "density_g_per_cm3": 5.5, "volume_Å3_per_atom": 18.66, "magnetic_order": "antiferromagnetic", "kind_of_order_is_decided_in_this_method": false, "net_moment_μB_per_formula_unit": 0.0, "dimensions_of_bonding": 3, "is_polar": false, "nearest_neighbours_Å": {"V–Ge": 2.52, "Ca–Ge": 3.09}, "neighbours": {"Ca": "12 Ge (6 at 3.09 and 6 at 3.20 Å) [distorted anticuboctahedron]", "V": "6 Ge at 2.52 Å and 2 V at 2.85 Å", "Ge": "2 V at 2.52 Å, 2 Ge at 2.55 Å and 4 Ca (2 at 3.09 and 2 at 3.20 Å)"}, "shortest_distances_of_other_pairs_Å": {"Ca–V": 3.83}, "lowest_mixture_of_other_formulas": [{"formula": "CaGe2", "space_group": "R-3m", "share_of_atoms": 0.6, "formation_energy_eV_per_atom": -0.56, "structure_is_from": "the Materials Project"}, {"formula": "V5Ge3", "space_group": "I4/mcm", "share_of_atoms": 0.32, "formation_energy_eV_per_atom": -0.422, "structure_is_from": "the Materials Project"}, {"formula": "Ge", "share_of_atoms": 0.08}], "energy_above_that_mixture_meV_per_atom": 69}, "notes_on_the_results": {"notes": ["The magnetic order is undecided, since the lowest states are too close to rank with confidence. Only some starts reach its moments, and DFT often gives such a metal moments that the real one lacks, so this one's may not be real."]}, "run_times": {"relaxation_and_ground_state": ["The learned potential PET-OMat, first guess at the structure, which DFT may not use (10 atoms): 8 s on 4 vCPUs (Intel Xeon).", "r²SCAN single point, 11 runs (10 atoms): from 8 s (336 k-points, light settings) to 30 s (7×7×7 k-mesh, spin-polarised, light settings) on 4 vCPUs, summing to 3.0 min.", "r²SCAN single point, 5 runs (20 atoms, spin-polarised): from 9 s (196 k-points, light settings) to 36 s (288 k-points) on 16 vCPUs (AMD EPYC), summing to 1.7 min.", "r²SCAN relaxation, 2 runs (10 atoms, 252 k-points, 5 steps): 11 to 16 s each on 4 vCPUs (AMD EPYC).", "r²SCAN relaxation (20 atoms, 108 k-points, spin-polarised, 5 steps): 23 s on 16 vCPUs (AMD EPYC).", "r²SCAN single point with band energies (20 atoms, 288 k-points, bands at 133 k-points, spin-polarised): 71 s on 16 vCPUs (AMD EPYC).", "Together these used 67 vCPU-minutes."]}}